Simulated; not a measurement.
{"formula": "In4GeSb2Te", "space_group": "I-42m", "property": "surface energy and band edges", "of": {"face": "(0 0 1)", "terminations": ["GeTe, with 2 In at 1.58 Å beneath it as cut", "2 In, with 2 Sb at 1.65 Å beneath it as cut"]}, "method": {"name": "r²SCAN+rVV10 on a slab", "program": "dft"}, "notes": ["The cut breaks 4.8 In–Ge (2.61 Å) and 4.8 In–Te (2.94 Å) bonds per nm², for the two new faces together.", "The slab's two sides differ, so its energy and stress are their means, and any pair of numbers is in the order of the terminations.", "The slab is bare and stoichiometric. A learned potential (PET-OMat) chose its cut.", "The values leave out spin–orbit coupling.", "The remaining notes are on the crystal's structure and ground state.", "Without spin–orbit coupling, a narrow gap in r²SCAN+rVV10 of a compound of Sb, Te, Hg or Tl can be too wide as well as too narrow.", "With spin–orbit coupling a gap in r²SCAN+rVV10 is usually too narrow, so it needn't be nearer the real one than the gap without."], "caution": "Some of these results are doubtful; see the notes after them.", "structure": {"cell": {"a": 6.442, "c": 12.903}, "sites": [["In", "8i", 0.2283, 0.2283, 0.1225], ["Ge", "2a", 0, 0, 0], ["Sb", "4d", 0, 0.5, 0.25], ["Te", "2b", 0, 0, 0.5]], "relaxed_in": "r²SCAN+rVV10", "starting_structure": "a calculated one from the Materials Project", "slab": {"atoms": 48, "thickness_A": 19.4, "surface_cell": {"a": 9.11, "b": 9.11, "gamma": 90.0}}}, "values": {"mean_surface_energy_J_per_m2": null, "ionisation_energy_eV": null, "electron_affinity_eV": null}, "ground_state": {"method": "r²SCAN+rVV10", "program": "dft", "energy_above_hull_meV_per_atom": 6, "magnetic_order": "none"}, "notes_on_the_results": {"notes": ["As cut, the slab seems to have an electric field inside, from a polar cut or from charge that passes between its sides, and it wasn't relaxed. Another termination of this face needn't have one. Such a field tilts a slab's levels, and makes its energy depend on its thickness. So its figures are unreliable, and none is given as a value."], "on_the_method": {"known_error": "None applies, since it gives no value."}}, "run_times": {"this_property": ["The learned potential PET-OMat, first guess at the structure, which DFT may not use (8 atoms): 12 s on 4 vCPUs (Intel Xeon).", "The learned potential PET-OMat, screening and relaxations of candidate slabs, 3 runs (at most 128 atoms): from 37 s (1 face) to 11 min (13 faces) on 16 vCPUs (Intel Xeon), summing to 13 min.", "r²SCAN+rVV10 single point, 22 runs: from 19 s (16 atoms, 25 k-points, cell with vacuum) to 1.8 min (40 atoms, 49 k-points, cell with vacuum) on 16 vCPUs (AMD EPYC), summing to 18 min.", "r²SCAN+rVV10 single point, 4 runs: from 20 s (8 atoms, 128 k-points) to 48 s (16 atoms, 60 k-points) on 4 vCPUs (AMD EPYC), summing to 1.9 min.", "r²SCAN+rVV10 relaxation in a fixed cell, 8 runs (cell with vacuum): from 26 s (16 atoms, 16 k-points, 5 steps) to 3.8 min (32 atoms, 8 k-points, 20 steps) on 16 vCPUs (AMD EPYC), summing to 15 min.", "r²SCAN+rVV10 single point with band energies, 4 runs (cell with vacuum): from 59 s (24 atoms, 25 k-points, bands at 13 k-points) to 3.2 min (64 atoms, 10 k-points, bands at 14 k-points) on 16 vCPUs (AMD EPYC), summing to 8.5 min.", "r²SCAN+rVV10 single point with band energies (8 atoms, 75 k-points, bands at 1 k-point): 12 s on 4 vCPUs (AMD EPYC).", "HSE06 single point with band energies, 3 runs (8 atoms, 75 k-points): from 45 s (bands at 3 k-points) to 46 s (bands at 2 k-points) on 16 vCPUs (AMD EPYC), summing to 2.3 min.", "HSE06 single point, 3 runs (cell with vacuum): from 5.2 min (16 atoms, 9 k-points) to 38 min (32 atoms, 6 k-points) on 16 vCPUs (AMD EPYC), summing to 56 min.", "HSE06 single point (48 atoms, 6 k-points, cell with vacuum): 2.5 h on 32 vCPUs (AMD EPYC).", "Together these used 110 vCPU-hours.", "These runs were for 6 cuts of its faces together."]}}